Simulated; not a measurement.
{"material": "amorphous SiO₂/largely crystalline HfO₂ with an oxide layer of 75% Zr and 25% Lu", "family": "dipole layers between amorphous silica and largely crystalline hafnia", "design": {"dopant": "Zr", "codopant": "Lu", "share": 25}, "added_cations_1e14_per_cm2": {"Lu": 1.81, "Zr": 5.44}, "method": "Learned potentials made this structure. NEP89 quenched the two films, and PET-MAD relaxed them, and then, with every mass set to 25 u, melted the middle of the stack at 5000 K, held it at 3200 K for 4.5 ps, cooled it to 1400 K in 9 ps and then to 100 K, and relaxed it. r²SCAN at 500 eV (PAW, Γ point, dipole correction) then relaxed it for up to 12 steps, towards 0.12 eV/Å. Atoms tagged 0 stayed where the potentials put them, and those tagged 2 moved as one body. The undoped stacks' and crystalline oxides' values were calculated beforehand in the DFT code, with the same PAW files. A threshold shift is the vacuum step of a blank, which is the same stack with a layer of HfO₂, less this stack's.", "check_against_measurements": "This method missed its check: for six elements, differences between mean shifts were 0.32 V off, where 0.25 was allowed and predicting no change gives 0.44. That supports a large change's direction, and not its size. The other quantities are unchecked. No measured shift was compared for Lu. No measured shift was compared for Zr.", "limits": "There is no silicon channel, gate metal or fixed charge, and the layer was put at the interface by hand. The potentials have no explicit long-range electrostatics. PET-MAD's energies favour large dipoles more than r²SCAN's do, so it probably exaggerates differences between layers. The slab's free faces can set its gap. The melt's height is fixed by an assumed volume for each oxide, which the added thickness mostly repeats.", "note": "This is one small glass. Its step scatters from glass to glass by 0.6 to 1.2 V, depending on the layer, so only the mean of many is a prediction. A state's shares are as the DFT code divides it among the atoms, and another division would give other shares.", "zero_of_the_shifts": "The blank only adds HfO₂ to HfO₂, which should shift nothing, yet its vacuum step lies 0.26 ± 0.05 V from that of the stack with no layer, for an unknown cause. So the zero of these shifts is unsure by about that much, and those from the blank were mostly more negative than the measured ones. This layer's mean shift is negative from the blank and positive from the stack with no layer, so the calculation doesn't show which way it moves a threshold.", "threshold_shift_of_all_cells_V": {"mean": -0.093, "standard_error": 0.061, "cells": 127, "mean_from_the_stack_with_no_layer": 0.165}, "r2SCAN": {"vacuum_step_hafnia_less_silica_eV": -1.437, "slab_gap_eV": 4.002, "highest_filled_state_shares": {"O": 0.94, "Si": 0.0, "Hf": 0.05, "Zr": 0.01, "Lu": 0.0}, "lowest_empty_state_shares": {"O": 0.39, "Si": 0.0, "Hf": 0.41, "Zr": 0.2, "Lu": 0.0}, "threshold_shift_V": 0.486, "largest_force_left_eV_per_angstrom": 0.116, "dopants": {"Lu": {"effective_coordination_number": 4.72, "oxygen_bond_angstrom": 2.187, "share_of_its_oxygens_on_Si": 0.67, "share_of_its_oxygens_on_Hf": 0.44}, "Zr": {"effective_coordination_number": 5.16, "oxygen_bond_angstrom": 2.056, "share_of_its_oxygens_on_Si": 0.3, "share_of_its_oxygens_on_Hf": 0.74}}, "Si_O_Si_bridges": 41, "oxygens_on_one_Si": 14, "O_O_bonds": 0}, "structure_from_the_learned_potentials": {"cell_angstrom": [10.5, 10.5, 29.0], "elements": "O O O O Si O O Si O O O Si O O Si O O Si O O O O O O O O O O Si O Si O Si O O Si O Si O O O O Si O Si O O Si O O Si Si Si O O Si O O O O O Si Si O Si Si O Si Si Si O O O O O O O O O O Hf Hf Hf Hf Hf O Hf O O Hf Hf O O O O O O O O Hf O O O Hf Hf O Hf O O Hf Hf O Hf O O Hf O O O O O O Hf O O Hf Hf Hf O O Hf Hf Hf O Hf O O O O O O O O O Zr Zr O O O Lu O O O Zr O O O Zr Zr O O O O O Zr O Lu", "tags": "01000010101100001000110010110110011101110110101010101000111111100011011021212121222121112212122222112212122111122221211112211211211122221111122111111111111111111111111", "positions_angstrom": [[1.927, 1.31, 7.815], [9.023, 3.986, 11.039], [3.949, 4.829, 6.044], [0.362, 1.265, 5.694], [1.901, 1.433, 6.182], [4.692, 8.739, 5.56], [8.828, 6.515, 9.94], [2.369, 4.428, 6.174], [4.248, 9.622, 13.585], [0.579, 6.617, 7.618], [6.35, 5.36, 10.148], [7.829, 0.947, 12.466], [9.398, 4.539, 7.395], [5.057, 4.369, 8.245], [8.849, 8.543, 6.24], [2.846, 0.21, 5.668], [0.045, 9.52, 12.373], [0.757, 1.27, 8.932], [10.086, 7.746, 5.519], [2.122, 8.178, 6.039], [9.197, 1.456, 11.769], [0.307, 8.26, 9.977], [7.41, 8.107, 5.607], [7.438, 3.297, 8.62], [5.258, 2.796, 10.165], [5.612, 6.641, 6.854], [4.979, 7.814, 9.577], [4.378, 6.138, 11.563], [5.364, 5.053, 6.814], [0.627, 3.154, 12.399], [5.227, 1.274, 10.726], [6.166, 9.104, 7.678], [8.04, 3.655, 7.143], [3.998, 1.048, 11.741], [0.399, 5.146, 9.728], [9.286, 8.004, 9.414], [9.86, 1.13, 8.127], [1.045, 1.859, 16.306], [3.167, 8.948, 15.945], [0.426, 2.526, 9.902], [2.357, 2.89, 5.621], [8.382, 8.943, 10.434], [9.728, 5.452, 10.804], [6.804, 4.389, 6.333], [3.173, 10.427, 12.604], [1.598, 4.3, 7.63], [2.268, 2.91, 15.968], [5.981, 8.136, 6.37], [7.629, 9.841, 12.792], [1.528, 5.65, 5.419], [4.388, 9.816, 15.202], [9.491, 1.085, 6.54], [6.103, 3.933, 9.373], [8.904, 10.156, 6.088], [3.611, 9.394, 7.866], [0.962, 7.053, 6.101], [0.612, 5.149, 17.935], [1.056, 0.125, 9.994], [8.544, 7.688, 13.16], [2.492, 9.302, 11.605], [6.629, 1.266, 11.496], [7.863, 8.453, 11.9], [5.56, 6.728, 10.643], [8.875, 8.168, 7.814], [4.966, 9.235, 8.757], [0.256, 5.11, 8.133], [4.464, 0.969, 15.353], [10.063, 2.739, 11.252], [3.306, 9.262, 6.266], [0.927, 9.391, 11.038], [5.189, 0.069, 9.642], [8.444, 2.309, 6.32], [2.524, 6.478, 23.519], [3.128, 5.428, 16.793], [2.519, 1.228, 23.522], [9.482, 2.632, 19.789], [6.021, 8.918, 23.577], [6.321, 3.662, 15.694], [4.268, 1.268, 21.567], [0.636, 2.517, 17.754], [9.522, 5.106, 22.047], [4.272, 2.521, 23.151], [0.773, 7.77, 23.149], [9.754, 6.312, 14.156], [7.77, 7.77, 23.149], [5.766, 9.271, 15.889], [0.663, 6.636, 19.366], [9.354, 0.103, 19.905], [7.771, 1.27, 21.566], [0.772, 2.52, 23.15], [0.702, 1.291, 19.554], [2.522, 8.918, 23.581], [9.291, 9.809, 15.9], [0.773, 3.992, 21.761], [0.768, 1.269, 21.565], [2.522, 3.669, 23.579], [9.52, 6.474, 23.519], [7.769, 6.52, 21.564], [2.432, 2.642, 19.591], [9.17, 9.496, 17.993], [6.02, 6.477, 23.519], [9.522, 3.666, 23.572], [8.411, 2.6, 17.351], [2.524, 10.356, 22.052], [9.49, 3.997, 18.361], [6.021, 1.228, 23.522], [6.021, 5.107, 22.048], [8.372, 6.965, 15.597], [0.576, 10.243, 18.27], [1.586, 3.485, 14.03], [4.324, 1.642, 19.446], [7.771, 9.243, 21.761], [6.022, 10.357, 22.051], [9.522, 8.914, 23.572], [6.022, 3.668, 23.576], [7.668, 1.528, 19.476], [4.269, 6.518, 21.562], [7.586, 8.18, 17.805], [2.478, 0.09, 19.881], [4.167, 3.042, 17.735], [6.133, 5.364, 19.977], [4.271, 3.991, 21.762], [4.271, 7.769, 23.149], [6.098, 7.895, 19.8], [6.056, 2.607, 19.521], [7.772, 2.521, 23.15], [7.7, 6.686, 19.364], [6.895, 5.697, 16.169], [4.272, 9.241, 21.762], [1.501, 7.725, 17.825], [2.408, 4.071, 18.092], [4.607, 6.505, 19.311], [9.523, 10.356, 22.049], [0.775, 9.243, 21.763], [2.522, 5.106, 22.049], [7.771, 3.993, 21.76], [8.077, 5.301, 17.852], [6.52, 7.595, 11.633], [5.954, 0.105, 19.942], [7.528, 0.184, 17.969], [2.646, 5.523, 19.643], [9.522, 1.224, 23.522], [0.77, 6.517, 21.565], [9.523, 5.385, 19.94], [8.271, 2.793, 15.377], [2.145, 6.908, 15.86], [0.505, 7.756, 14.902], [9.586, 7.846, 19.259], [5.633, 6.304, 17.566], [0.534, 9.868, 14.413], [10.223, 5.954, 12.234], [3.116, 6.934, 14.162], [3.641, 3.868, 14.006], [4.414, 5.757, 13.478], [5.956, 6.306, 14.501], [0.998, 5.195, 14.735], [4.274, 0.28, 17.936], [4.447, 2.841, 15.772], [5.852, 9.307, 18.314], [1.581, 0.385, 16.215], [3.955, 8.308, 18.614], [7.696, 1.546, 13.956], [2.078, 0.682, 13.521], [8.728, 4.59, 14.862], [2.514, 9.606, 17.919], [10.496, 2.258, 15.118], [7.665, 8.82, 14.975]]}, "structure_after_r2SCAN": {"cell_angstrom": [10.5, 10.5, 29.0], "elements": "O O O O Si O O Si O O O Si O O Si O O Si O O O O O O O O O O Si O Si O Si O O Si O Si O O O O Si O Si O O Si O O Si Si Si O O Si O O O O O Si Si O Si Si O Si Si Si O O O O O O O O O O Hf Hf Hf Hf Hf O Hf O O Hf Hf O O O O O O O O Hf O O O Hf Hf O Hf O O Hf Hf O Hf O O Hf O O O O O O Hf O O Hf Hf Hf O O Hf Hf Hf O Hf O O O O O O O O O Zr Zr O O O Lu O O O Zr O O O Zr Zr O O O O O Zr O Lu", "tags": "01000010101100001000110010110110011101110110101010101000111111100011011021212121222121112212122222112212122111122221211112211211211122221111122111111111111111111111111", "positions_angstrom": [[1.927, 1.31, 7.815], [8.989, 3.961, 10.993], [3.949, 4.829, 6.044], [0.362, 1.265, 5.694], [1.901, 1.433, 6.182], [4.692, 8.739, 5.56], [8.825, 6.492, 9.921], [2.369, 4.428, 6.174], [4.273, 9.588, 13.453], [0.579, 6.617, 7.618], [6.362, 5.355, 10.135], [7.817, 0.888, 12.43], [9.398, 4.539, 7.395], [5.057, 4.369, 8.245], [8.849, 8.543, 6.24], [2.846, 0.21, 5.668], [0.04, 9.466, 12.331], [0.757, 1.27, 8.932], [10.086, 7.746, 5.519], [2.122, 8.178, 6.039], [9.146, 1.409, 11.669], [0.302, 8.24, 9.939], [7.41, 8.107, 5.607], [7.438, 3.297, 8.62], [5.266, 2.787, 10.142], [5.612, 6.641, 6.854], [4.963, 7.806, 9.543], [4.306, 6.088, 11.44], [5.364, 5.053, 6.814], [0.559, 3.112, 12.371], [5.209, 1.274, 10.707], [6.166, 9.104, 7.678], [8.04, 3.655, 7.143], [3.925, 1.051, 11.648], [0.407, 5.134, 9.723], [9.281, 7.982, 9.397], [9.86, 1.13, 8.127], [1.069, 1.816, 16.207], [3.169, 8.92, 15.802], [0.429, 2.532, 9.883], [2.357, 2.89, 5.621], [8.355, 8.907, 10.395], [9.717, 5.42, 10.777], [6.804, 4.389, 6.333], [3.165, 10.392, 12.512], [1.598, 4.3, 7.63], [2.287, 2.864, 15.87], [5.981, 8.136, 6.37], [7.613, 9.782, 12.724], [1.528, 5.65, 5.419], [4.395, 9.774, 15.072], [9.491, 1.085, 6.54], [6.108, 3.93, 9.364], [8.904, 10.156, 6.088], [3.611, 9.394, 7.866], [0.962, 7.053, 6.101], [0.651, 5.1, 17.795], [1.036, 0.12, 9.988], [8.53, 7.616, 13.081], [2.49, 9.254, 11.53], [6.55, 1.272, 11.576], [7.831, 8.392, 11.846], [5.525, 6.706, 10.596], [8.875, 8.168, 7.814], [4.966, 9.235, 8.757], [0.256, 5.11, 8.133], [4.479, 0.922, 15.221], [10.02, 2.706, 11.207], [3.306, 9.262, 6.266], [0.922, 9.361, 10.996], [5.227, 0.058, 9.638], [8.444, 2.309, 6.32], [2.56, 6.437, 23.376], [3.187, 5.34, 16.662], [2.556, 1.188, 23.379], [9.525, 2.596, 19.683], [6.058, 8.877, 23.435], [6.347, 3.576, 15.618], [4.305, 1.227, 21.425], [0.65, 2.47, 17.646], [9.558, 5.066, 21.905], [4.308, 2.481, 23.009], [0.809, 7.729, 23.006], [9.751, 6.259, 14.109], [7.807, 7.73, 23.006], [5.767, 9.217, 15.762], [0.703, 6.583, 19.232], [9.375, 0.062, 19.762], [7.807, 1.23, 21.424], [0.808, 2.479, 23.007], [0.738, 1.246, 19.422], [2.559, 8.878, 23.438], [9.34, 9.767, 15.808], [0.81, 3.951, 21.618], [0.804, 1.229, 21.423], [2.558, 3.629, 23.436], [9.557, 6.434, 23.377], [7.805, 6.48, 21.422], [2.459, 2.583, 19.464], [9.204, 9.449, 17.892], [6.056, 6.436, 23.377], [9.558, 3.625, 23.43], [8.425, 2.537, 17.29], [2.56, 10.316, 21.91], [9.528, 3.96, 18.253], [6.058, 1.188, 23.379], [6.058, 5.066, 21.906], [8.337, 6.92, 15.491], [0.616, 10.174, 18.169], [1.579, 3.441, 13.955], [4.368, 1.584, 19.307], [7.808, 9.203, 21.619], [6.058, 10.316, 21.909], [9.559, 8.874, 23.43], [6.059, 3.628, 23.433], [7.704, 1.496, 19.327], [4.306, 6.478, 21.42], [7.626, 8.144, 17.683], [2.526, 0.036, 19.744], [4.192, 2.977, 17.618], [6.168, 5.324, 19.831], [4.308, 3.951, 21.619], [4.308, 7.728, 23.007], [6.124, 7.848, 19.664], [6.09, 2.563, 19.386], [7.808, 2.481, 23.007], [7.729, 6.642, 19.22], [6.905, 5.617, 16.05], [4.308, 9.201, 21.62], [1.556, 7.665, 17.708], [2.442, 4.009, 17.975], [4.642, 6.464, 19.172], [9.56, 10.316, 21.907], [0.812, 9.202, 21.62], [2.558, 5.066, 21.906], [7.808, 3.952, 21.618], [8.113, 5.252, 17.724], [6.461, 7.573, 11.607], [5.984, 0.06, 19.8], [7.555, 0.135, 17.824], [2.677, 5.468, 19.515], [9.558, 1.184, 23.379], [0.807, 6.477, 21.422], [9.566, 5.34, 19.806], [8.288, 2.722, 15.324], [2.158, 6.82, 15.761], [0.508, 7.684, 14.845], [9.63, 7.789, 19.12], [5.678, 6.284, 17.433], [0.575, 9.791, 14.363], [10.232, 5.889, 12.205], [3.144, 6.886, 14.079], [3.632, 3.797, 13.89], [4.391, 5.678, 13.348], [5.958, 6.142, 14.357], [1.011, 5.145, 14.682], [4.309, 0.229, 17.792], [4.47, 2.793, 15.651], [5.887, 9.257, 18.172], [1.612, 0.347, 16.129], [3.997, 8.254, 18.458], [7.749, 1.427, 13.944], [2.08, 0.625, 13.45], [8.773, 4.524, 14.839], [2.554, 9.557, 17.786], [10.507, 2.211, 15.039], [7.692, 8.805, 14.896]]}, "run_times": ["melt and quench of 2 cells with the learned potential PET-MAD, 64 runs (167 atoms): 2,313 to 8,141 s each on 4 vCPUs (AMD EPYC, Intel Xeon).", "r²SCAN relaxation, 128 runs (167 atoms): 123 to 738 s each on 16 vCPUs (AMD EPYC, Intel Xeon).", "HSE06 single point, 4 runs (167 atoms): 659 to 696 s each on 16 vCPUs (AMD EPYC)."]}